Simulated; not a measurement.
{"formula": "RuIr3O8", "space_group": "Immm", "property": "dilute substitutional solute", "of": {"solute": "Co"}, "method": {"name": "r²SCAN supercell, relaxed in a fixed cell and corrected for its strain", "program": "dft", "known_error": "In pure non-magnetic metals, plain r²SCAN missed 22 measured heats of solution by 0.13 eV on average and up to 0.5, 32 changes of volume by 0.6 Å³ and up to 3.8, with transition metals' the worst, and 18 bindings with a vacancy by 0.07 eV and up to 0.2, and all three heats at saturation were 0.3 to 0.7 eV too high; no compound was checked; no magnet was checked in this functional."}, "notes": ["Those differ slightly, which adds to the error of any difference between the runs, and can by itself fail a check.", "One atom of Co took the place of one of Ru or Ir or O in a ferromagnetic supercell of 96 atoms that repeats every 11.0 Å, and the atoms were relaxed in the fixed cell. Each of six unlike sites was calculated.", "No site between the atoms was calculated. Each relaxation kept its starting symmetry, so a lower form with less would have been missed. Zero-point motion and the entropy of vibrations are left out.", "An element's sites are numbered in the order in which the structure lists them.", "The values leave out spin–orbit coupling.", "The remaining notes are on the crystal's structure and ground state.", "Without a U, r²SCAN can turn an insulating oxide or halide with moments into a metal.", "The magnetic orders were compared without spin–orbit coupling, which is strong on Ru, and can change which is lowest.", "r²SCAN can give a metal moments that are too large, or that the real one lacks, and can choose the wrong order."], "structure": {"cell": {"a": 6.301, "b": 6.342, "c": 6.346}, "sites": [["Ru", "2a", 0, 0, 0], ["Ir", "2b", 0, 0.5, 0.5], ["Ir", "4f", 0.2509, 0.5, 0], ["O", "4i", 0, 0, 0.3077], ["O", "4j", 0.5, 0, 0.3081], ["O", "8n", 0.2493, 0.1918, 0]], "relaxed_in": "r²SCAN", "starting_structure": "an ordered model of a disordered alloy, made by putting other elements into a structure from the Materials Project or the Crystallography Open Database and relaxing it with the learned potential PET-OMat"}, "values": {"replaces": "Ru", "heat_of_solution_from_its_element_eV": -1.36, "chemical_potential_of_the_replaced_atom_for_that_heat_from_its_element_eV": -1.47, "heat_of_solution_at_saturation_eV": 0.36, "change_of_volume_Å3_per_solute_atom": -5.3}, "ground_state": {"method": "r²SCAN", "program": "dft", "energy_above_hull_meV_per_atom": 0, "magnetic_order": "ferromagnetic"}, "notes_on_the_results": {"notes": ["Its heat of solution on Ru is −1.36 eV, counted from ferromagnetic fcc Co (space group Fm-3m, lower in r²SCAN than its usual form), so dissolving it gives off heat. That is for the growth of the host that favours the solute most, with a chemical potential, counted from the element at 0 K, of −1.47 eV for Ru, in equilibrium with O₂ gas at 1000 K and 1 bar and solid IrO₂ from the Materials Project. It would be −1.31 eV on Ir2, −1.30 eV on Ir1, 4.99 eV on O2, 5.06 eV on O1 and 5.10 eV on O3, in the growth that favours each. So those differences aren't site preferences. In a growth in which the host is poorest in Ru, the Co prefers the site of Ru to that of Ir2 by 0.05 eV. In a growth in which the host is poorest in Ir, the Co prefers the site of Ru to that of Ir2 by 0.03 eV. In a growth in which the host is poorest in O, the Co prefers the site of Ru to that of Ir2 by 0.03 eV. At saturation the heat on Ru is 0.36 eV, with chemical potentials, counted from the elements at 0 K, of −1.72 eV for Co and −1.47 eV for Ru, in equilibrium with O₂ gas at 1000 K and 1 bar, solid IrO₂ from the Materials Project and solid Co₃O₄ from the Materials Project. The higher that is, the less dissolves. r²SCAN puts the magnetic metal Co too low in energy beside many of its compounds, so a heat that is counted from it may be some tenths of an eV too high, above all where the solute loses its moment.", "Relaxing moves the nearest atoms: 6 O by 0.05 Å inwards on average. By the cell's stress and the host's bulk modulus, each atom of Co would shrink the crystal by 5.3 Å³, or 50% of a mean atom's volume. For the fixed cell's strain, 0.02 eV has been taken off its energy there. The Co has next to no moment. It changes the crystal's net moment by −1.44 μB."]}, "run_times": {"this_property": ["Choice of a supercell: 3 s on 16 vCPUs (AMD EPYC).", "r²SCAN single point, 16 runs (spin-polarised): from 22 s (12 atoms, 1,536 k-points) to 8.8 min (96 atoms, 192 k-points) on 16 vCPUs (AMD EPYC), summing to 51 min.", "r²SCAN single point, 4 runs (96 atoms, 192 k-points, spin-polarised): 7.9 to 12 min each on 32 vCPUs (AMD EPYC), summing to 38 min.", "r²SCAN relaxation in a fixed cell, 12 runs (96 atoms, 3×3×3 k-mesh, spin-polarised): from 2.1 min (5 steps) to 6.6 min (7 steps) on 16 vCPUs (AMD EPYC), summing to 47 min.", "r²SCAN single point (96 atoms, 3×3×3 k-mesh, spin-polarised): 7.8 min on 16 vCPUs (AMD EPYC).", "Together these used 48 vCPU-hours.", "Its runs, timed or not, include those on the perfect crystal, but not any shared ones behind its elements' energies and its competing phases."]}}